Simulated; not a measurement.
{"formula": "AgVOF4", "space_group": "P2_1/c", "property": "Bader charges", "method": {"name": "r²SCAN, with Bader's analysis of the density", "program": "our DFT code", "known_error": "In our tests on over 100 crystals, our DFT code's and VASP's mean charges of an element differed by 0.01 e in the median, and by about 0.3 e at most, in perchlorates, where our DFT code's match a calculation with all the electrons."}, "notes": ["A Bader charge is not an oxidation state: in a salt it's usually smaller, and in an alloy it also counts how the atoms share the space.", "Our own script averages the atoms' charges, and gives any maximum of the density on a bond between two like atoms of a non-metal or metalloid to those atoms.", "The remaining notes are on the crystal's structure and ground state.", "r²SCAN puts Cu's and Ag's filled d levels too high, so such a compound's gap is typically 1 to 2 eV too narrow, and can close."], "caution": "The crystal's structure or ground state is in some doubt; see the notes after the results.", "values": {"mean_charges_e": {"Ag": 0.89, "V": 2.45, "O": -0.77, "F": -0.64}, "mean_basin_volumes_Å3": {"Ag": 17.8, "V": 6.4, "O": 14.5, "F": 13.1}}, "structure": {"cell": {"a": 5.439, "b": 4.912, "c": 13.811, "beta": 98.48}, "sites": [["Ag", "4e", 0.1739, -0.0317, 0.4159], ["V", "4e", 0.3412, -0.0018, 0.1419], ["O", "4e", 0.1693, 0.7036, 0.5712], ["F", "4e", 0.1163, 0.2126, 0.1878], ["F", "4e", 0.3894, 0.2217, 0.5599], ["F", "4e", 0.3507, 0.1094, 0.8717], ["F", "4e", 0.3809, 0.6748, 0.7592]], "relaxed_in": "r²SCAN", "starting_structure": "a calculated one from the Materials Project"}, "ground_state": {"method": "r²SCAN", "program": "our DFT code", "energy_above_hull_meV_per_atom": 0, "magnetic_order": "none"}, "notes_on_the_results": {"notes": ["The remaining notes are on the crystal's structure and ground state.", "The crystal's relaxation moved far from the starting structure."]}, "run_times": {"this_property": ["Our DFT code, r²SCAN single point with Bader charges (28 atoms, 112 k-points): 14 s on 16 vCPUs (AMD EPYC)."]}}